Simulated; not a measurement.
{"formula": "La2SiO4Se", "space_group": "Pbcm", "property": "point defect", "of": {"defect": "P on Si's site"}, "method": {"name": "DD-RSH-CAM supercell at one k-point, with the atoms held where r²SCAN left them after a search in PBEsol, and corrected for its size", "program": "VASP 6.6.1, with our DFT code for the band gap and the permittivities, and pydefect 0.10.1 for the correction", "known_error": "Seventeen donors' levels were 0.19 eV from measured ones on average, but the six deeper than 0.1 eV were 0.4 off and the worst 1.7."}, "notes": ["Charges from +1 to −1 were calculated, in a supercell of 64 atoms whose images lie 9.7 Å apart. There, at one mean-value k-point, away from Γ, VASP relaxed ten defect structures with PBEsol, and then, with r²SCAN, the best at each charge that the defect held. A relaxation stops, often at its first step in the second functional, once it is predicted to gain under 4 meV more in the first or 8 meV in the second, and that gain is counted. One that runs out of steps may have up to 50 meV left. The size correction (after Kumagai and Oba) uses a static permittivity of 16 to 32 by axis.", "VASP then ran DD-RSH-CAM on four of the defect's structures and on the perfect cell, with the atoms held. Those are the states that were stable in r²SCAN or might become so, and the hybrid hasn't tested any other charge. The valence-band top is the perfect cell's highest level, moved by r²SCAN's step from its k-point to the true top, and the gap of 4.4 eV is DD-RSH-CAM's by our DFT code. DD-RSH-CAM's share of exact exchange falls from 100% at short range to 21% at long range, which is the inverse of the crystal's electronic permittivity, and is half way between at 0.4 Å.", "Only the nearest neighbours are listed, so longer bonds may be left out.", "In our tests on nine oxides of Zn, Cd or main-group metals, DD-RSH-CAM's gap was always wider than the measured one, by 0.7 eV on average. So this gap may be too wide, and levels may lie nearer one edge or both than is given.", "The remaining notes are on the crystal's structure and ground state.", "The gap in r²SCAN is typically 20 to 30% too narrow, by our tests."], "caution": "Some of these results are doubtful; see the notes after them.", "structure": {"cell": {"a": 6.303, "b": 7.346, "c": 11.221}, "sites": [["La", "4c", 0.1067, 0.25, 0], ["La", "4d", 0.3754, 0.5381, 0.25], ["Si", "4c", 0.6114, 0.25, 0], ["O", "8e", 0.2341, 0.5789, 0.0325], ["O", "8e", 0.4529, 0.2313, 0.6154], ["Se", "4d", 0.0803, 0.8989, 0.25]], "relaxed_in": "r²SCAN", "starting_structure": "a calculated one from the Materials Project"}, "values": {"host_band_gap_eV": 4.41, "stable_charges": [1, -1], "transition_levels": [{"charges": "+1/-1", "above_valence_band_eV": 3.16, "below_conduction_band_eV": 1.25}]}, "ground_state": {"method": "r²SCAN", "program": "our DFT code", "energy_above_hull_meV_per_atom": 0, "magnetic_order": "none"}, "notes_on_the_results": {"notes": ["As the Fermi level rises through the gap, the defect's charge goes from +1 to −1. (+1/−1) lies 3.16 eV above the valence-band top and 1.25 eV below the conduction-band bottom. It takes more than one electron at once (negative U), and there the charge 0 lies 0.77 eV higher.", "Counting from the valence-band top, the study from r²SCAN's energies, in HSE06's gap of 3.8 eV, has (+1/−1) at 2.41 eV. That puts (+1/−1) 1.34 eV below HSE06's conduction-band bottom.", "At a charge of +1, it has 4 O at 1.54 Å, where Si had 4 O at 1.64 Å. At a charge of −1, it has 3 O at 1.62 Å, where Si had 4 O at 1.64 Å (of which 1 O is now 2.85 Å away), and one O atom has moved 1.2 Å away from the defect's site.", "At a charge of −1, DD-RSH-CAM leaves a force of 1.1 eV/Å, net of any in the perfect cell, on an atom, so that state might gain up to some tenths of an eV by relaxing.", "Much of the conduction-band bottom lies on La, whose 4f levels r²SCAN misplaces, so the defect's levels are less sure than usual."]}, "run_times": {"this_property": ["Our DFT code, r²SCAN DFPT permittivity and Born charges with their ground state (32 atoms, 36 k-points, further k-points of its own for the field's response): 73 s on 16 vCPUs (AMD EPYC).", "Our DFT code, RPA@r²SCAN dielectric matrix at one q-point with its ground state (32 atoms, 2 k-points, 2,167 empty bands, 100 eV screening cutoff): 3.6 min on 16 vCPUs (Intel Xeon).", "Our DFT code, DD-RSH-CAM single point (32 atoms, 16 k-points): 5.7 min on 16 vCPUs (Intel Xeon).", "Our DFT code, r²SCAN single point (32 atoms, 16 k-points): 63 s on 4 vCPUs (AMD EPYC 7R43).", "Our DFT code, HSE06 single point (32 atoms, 16 k-points): 3.7 min on 16 vCPUs (Intel Xeon).", "Our DFT code, r²SCAN single point with band energies (32 atoms, 54 k-points, bands at 4 k-points): 17 s on 16 vCPUs (Intel Xeon).", "Our DFT code, r²SCAN DFPT Γ-point phonons, permittivity and Born charges with their ground state (32 atoms, 36 k-points, further k-points of its own for the field's response): 3.6 min on 16 vCPUs (AMD EPYC).", "pydefect, finite-size charge corrections, 21 runs: 2 to 4 s each on 4 vCPUs (AMD EPYC), summing to 56 s.", "Its runs, timed or not, include those on the perfect crystal, and the semilocal search for the defect's structures."]}}